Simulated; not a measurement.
{"material": "amorphous SiO₂/largely crystalline HfO₂ with an oxide layer of 50% Al and 50% P", "family": "dipole layers between amorphous silica and largely crystalline hafnia", "design": {"dopant": "P", "codopant": "Al", "share": 50}, "added_cations_1e14_per_cm2": {"Al": 3.63, "P": 3.63}, "method": "Learned potentials made this structure. NEP89 quenched the two films, and PET-MAD relaxed them, and then, with every mass set to 25 u, melted the middle of the stack at 5000 K, held it at 3200 K for 4.5 ps, cooled it to 1400 K in 9 ps and then to 100 K, and relaxed it. r²SCAN at 500 eV (PAW, Γ point, dipole correction) then relaxed it for up to 12 steps, towards 0.12 eV/Å. Atoms tagged 0 stayed where the potentials put them, and those tagged 2 moved as one body. The undoped stacks' and crystalline oxides' values were calculated beforehand in the DFT code, with the same PAW files. A threshold shift is the vacuum step of a blank, which is the same stack with a layer of HfO₂, less this stack's. In trials with P alone, no chain of bonds joined the silica to the hafnia in 3 of 16 cells. The shift of such a cell is that of two separate faces with the oxide between them, and not of a bonded gate stack.", "check_against_measurements": "This method missed its check: for six elements, differences between mean shifts were 0.32 V off, where 0.25 was allowed and predicting no change gives 0.44. That supports a large change's direction, and not its size. The other quantities are unchecked. Measured with Al alone, in other stacks: +40 mV for each 10¹⁴/cm² (Suarez-Segovia et al., IEEE Electron Device Letters), and +0.12 V for 0.56 nm of its oxide (Zheng et al., IEEE Transactions on Electron Devices, 2022). No measured shift was compared for P.", "limits": "There is no silicon channel, gate metal or fixed charge, and the layer was put at the interface by hand. The potentials have no explicit long-range electrostatics. PET-MAD's energies favour large dipoles more than r²SCAN's do, so it probably exaggerates differences between layers. The slab's free faces can set its gap. The melt's height is fixed by an assumed volume for each oxide, which the added thickness mostly repeats.", "note": "This is one small glass. Its step scatters from glass to glass by 0.6 to 1.2 V, depending on the layer, so only the mean of many is a prediction. A state's shares are as the DFT code divides it among the atoms, and another division would give other shares.", "zero_of_the_shifts": "The blank only adds HfO₂ to HfO₂, which should shift nothing, yet its vacuum step lies 0.26 ± 0.05 V from that of the stack with no layer, for an unknown cause. So the zero of these shifts is unsure by about that much, and those from the blank were mostly more negative than the measured ones. This layer's mean shift is negative from the blank and positive from the stack with no layer, so the calculation doesn't show which way it moves a threshold.", "threshold_shift_of_all_cells_V": {"mean": -0.025, "standard_error": 0.11, "cells": 124, "mean_from_the_stack_with_no_layer": 0.246}, "r2SCAN": {"vacuum_step_hafnia_less_silica_eV": -2.352, "slab_gap_eV": 2.836, "highest_filled_state_shares": {"O": 0.94, "Si": 0.02, "Hf": 0.03, "Al": 0.01, "P": 0.0}, "lowest_empty_state_shares": {"O": 0.39, "Si": 0.0, "Hf": 0.61, "Al": 0.0, "P": 0.0}, "threshold_shift_V": 0.733, "largest_force_left_eV_per_angstrom": 0.048, "dopants": {"Al": {"effective_coordination_number": 4.23, "oxygen_bond_angstrom": 1.797, "share_of_its_oxygens_on_Si": 0.29, "share_of_its_oxygens_on_Hf": 0.5}, "P": {"effective_coordination_number": 3.97, "oxygen_bond_angstrom": 1.533, "share_of_its_oxygens_on_Si": 0.12, "share_of_its_oxygens_on_Hf": 0.69}}, "Si_O_Si_bridges": 44, "oxygens_on_one_Si": 8, "O_O_bonds": 0}, "structure_from_the_learned_potentials": {"cell_angstrom": [10.5, 10.5, 30.0], "elements": "O O O O O O Si Si O Si Si O Si Si O O O Si O O O O O Si O Si O O O O O O Si O O Si Si Si O Si O O O O Si O O O Si O O Si Si Si O Si O O O Si O Si O O O Si O O O Si O O O Hf O Hf O O Hf O O O O O Hf Hf O O O O O O Hf O Hf O O O O Hf O O O O O O Hf Hf Hf Hf O O Hf O O O Hf Hf O O O Hf O O O Hf Hf Hf O Hf O O O Hf Hf O O Hf O O O O O Hf O O O Al O Al P P O O O O O O O O O P O Al O O Al P", "tags": "010010110101110000001111100001100101110110010101000011100010001111111111211221122212122212112112111122211112121122222122212122222121121112112111111111111111111111111111", "positions_angstrom": [[6.141, 8.973, 7.641], [9.81, 4.223, 12.217], [9.391, 1.949, 9.401], [10.166, 5.298, 6.595], [0.913, 7.746, 10.207], [6.963, 2.756, 8.754], [8.311, 3.2, 9.528], [3.776, 9.822, 13.34], [1.742, 6.793, 5.823], [4.934, 8.744, 10.676], [8.683, 5.002, 7.201], [8.888, 0.192, 11.448], [8.31, 3.726, 12.526], [4.72, 9.435, 16.153], [5.403, 3.307, 6.796], [3.148, 7.397, 8.0], [1.824, 9.548, 8.324], [3.17, 6.574, 6.595], [3.683, 3.306, 8.773], [4.172, 9.455, 9.39], [6.581, 8.526, 10.82], [8.418, 2.361, 13.447], [0.108, 8.825, 12.458], [3.138, 3.587, 10.294], [4.41, 7.192, 10.564], [0.199, 6.823, 6.345], [8.494, 9.266, 6.917], [4.538, 7.1, 5.867], [6.724, 8.22, 5.346], [3.025, 2.146, 11.032], [1.634, 3.302, 12.868], [7.877, 6.436, 6.98], [0.592, 8.653, 8.911], [1.654, 4.306, 10.528], [10.077, 9.801, 9.394], [9.026, 0.408, 9.853], [0.089, 7.446, 11.571], [7.403, 7.281, 11.496], [7.638, 0.006, 9.155], [6.464, 6.012, 13.889], [4.817, 7.774, 15.906], [3.407, 5.007, 6.847], [8.854, 4.558, 8.774], [0.843, 6.15, 12.251], [5.357, 8.448, 6.284], [7.26, 4.645, 13.34], [4.016, 9.436, 6.626], [4.661, 10.124, 14.698], [8.147, 7.855, 6.135], [7.968, 3.675, 6.516], [6.979, 1.038, 6.808], [7.304, 10.127, 7.629], [2.112, 1.792, 12.338], [5.162, 5.78, 10.271], [2.978, 5.224, 14.952], [4.506, 4.257, 7.762], [0.11, 7.644, 7.747], [5.345, 5.358, 8.676], [4.92, 6.247, 13.66], [3.329, 9.028, 8.074], [9.567, 7.525, 5.367], [6.842, 2.643, 7.144], [7.792, 3.33, 11.053], [9.588, 0.221, 13.928], [4.594, 9.714, 11.926], [10.146, 10.372, 12.424], [4.266, 4.589, 10.93], [2.125, 7.496, 15.645], [6.67, 5.948, 10.87], [0.897, 4.509, 11.989], [3.122, 8.386, 13.516], [2.913, 0.738, 13.263], [10.329, 3.66, 24.652], [1.024, 1.741, 16.803], [1.647, 10.305, 18.993], [10.327, 10.35, 23.127], [5.077, 9.232, 22.84], [6.701, 5.444, 20.829], [5.161, 6.88, 20.521], [5.076, 6.51, 22.641], [5.078, 3.98, 22.831], [6.825, 3.661, 24.65], [5.986, 5.472, 17.949], [8.577, 9.235, 22.834], [5.078, 1.663, 20.591], [6.827, 5.099, 23.121], [10.33, 6.466, 24.592], [10.325, 1.217, 24.604], [7.451, 7.898, 17.345], [1.576, 9.23, 22.835], [0.079, 7.896, 20.847], [2.034, 7.702, 18.684], [1.576, 7.758, 24.224], [3.437, 5.418, 20.653], [3.119, 3.886, 19.231], [8.578, 3.985, 22.838], [7.667, 0.855, 18.656], [10.023, 5.344, 21.039], [7.019, 2.668, 20.682], [6.639, 9.579, 18.887], [5.085, 1.259, 22.643], [8.577, 6.513, 22.638], [3.324, 8.906, 24.654], [6.813, 8.064, 20.576], [3.42, 7.948, 20.821], [1.964, 2.352, 18.627], [6.935, 4.134, 19.285], [1.577, 2.511, 24.229], [8.74, 7.32, 20.737], [5.076, 7.759, 24.227], [5.109, 7.913, 18.692], [1.004, 10.45, 16.149], [10.329, 5.097, 23.121], [3.328, 6.464, 24.596], [1.582, 6.507, 22.638], [10.325, 8.908, 24.651], [3.327, 10.344, 23.126], [1.45, 8.672, 16.884], [6.826, 6.467, 24.595], [6.827, 8.908, 24.653], [8.578, 1.265, 22.643], [1.58, 1.22, 20.41], [1.579, 3.978, 22.834], [9.972, 7.918, 17.037], [3.328, 3.658, 24.651], [3.328, 5.096, 23.121], [8.576, 7.763, 24.223], [5.079, 2.513, 24.225], [3.33, 1.216, 24.596], [8.562, 1.271, 20.496], [1.573, 1.258, 22.646], [8.764, 8.911, 19.092], [4.968, 0.179, 19.263], [6.827, 10.35, 23.128], [1.704, 6.846, 20.427], [10.261, 0.295, 20.991], [6.692, 5.865, 15.556], [8.578, 2.512, 24.23], [3.24, 0.08, 21.018], [6.97, 0.104, 20.972], [6.832, 1.218, 24.603], [0.034, 2.852, 20.664], [3.228, 4.733, 17.411], [3.349, 9.352, 19.264], [4.804, 3.698, 15.808], [1.083, 4.832, 19.375], [9.005, 7.22, 11.175], [3.499, 6.983, 14.574], [5.073, 3.245, 19.194], [5.904, 7.031, 17.084], [3.324, 4.166, 15.956], [9.128, 1.559, 14.568], [3.411, 9.587, 17.136], [6.002, 9.908, 16.99], [0.758, 0.952, 11.969], [9.869, 1.891, 17.848], [7.29, 7.214, 13.13], [8.864, 6.509, 18.856], [10.29, 2.333, 15.147], [2.422, 2.938, 15.881], [9.024, 4.031, 19.193], [8.842, 7.795, 17.996], [8.102, 1.207, 15.637], [8.235, 1.806, 17.283], [7.304, 3.317, 17.308], [3.248, 2.57, 20.819], [6.235, 4.403, 16.46], [10.293, 4.213, 19.998]]}, "structure_after_r2SCAN": {"cell_angstrom": [10.5, 10.5, 30.0], "elements": "O O O O O O Si Si O Si Si O Si Si O O O Si O O O O O Si O Si O O O O O O Si O O Si Si Si O Si O O O O Si O O O Si O O Si Si Si O Si O O O Si O Si O O O Si O O O Si O O O Hf O Hf O O Hf O O O O O Hf Hf O O O O O O Hf O Hf O O O O Hf O O O O O O Hf Hf Hf Hf O O Hf O O O Hf Hf O O O Hf O O O Hf Hf Hf O Hf O O O Hf Hf O O Hf O O O O O Hf O O O Al O Al P P O O O O O O O O O P O Al O O Al P", "tags": "010010110101110000001111100001100101110110010101000011100010001111111111211221122212122212112112111122211112121122222122212122222121121112112111111111111111111111111111", "positions_angstrom": [[6.141, 8.973, 7.641], [9.884, 4.213, 12.134], [9.391, 1.949, 9.401], [10.166, 5.298, 6.595], [0.984, 7.754, 10.192], [6.963, 2.756, 8.754], [8.314, 3.198, 9.518], [3.901, 9.869, 13.26], [1.742, 6.793, 5.823], [5.011, 8.757, 10.63], [8.683, 5.002, 7.201], [8.931, 0.199, 11.451], [8.395, 3.73, 12.484], [4.892, 9.494, 16.04], [5.403, 3.307, 6.796], [3.148, 7.397, 8.0], [1.824, 9.548, 8.324], [3.17, 6.574, 6.595], [3.683, 3.306, 8.773], [4.172, 9.455, 9.39], [6.661, 8.522, 10.736], [8.535, 2.375, 13.415], [0.157, 8.819, 12.434], [3.203, 3.599, 10.299], [4.482, 7.204, 10.567], [0.199, 6.823, 6.345], [8.494, 9.266, 6.917], [4.538, 7.1, 5.867], [6.724, 8.22, 5.346], [3.1, 2.157, 11.026], [1.688, 3.298, 12.849], [7.877, 6.436, 6.98], [0.592, 8.653, 8.911], [1.726, 4.325, 10.519], [10.077, 9.801, 9.394], [9.028, 0.409, 9.848], [0.154, 7.44, 11.544], [7.487, 7.287, 11.414], [7.638, 0.006, 9.155], [6.609, 6.056, 13.818], [4.988, 7.84, 15.803], [3.407, 5.007, 6.847], [8.854, 4.558, 8.774], [0.899, 6.153, 12.25], [5.357, 8.448, 6.284], [7.402, 4.673, 13.336], [4.016, 9.436, 6.626], [4.812, 10.187, 14.597], [8.147, 7.855, 6.135], [7.968, 3.675, 6.516], [6.979, 1.038, 6.808], [7.304, 10.127, 7.629], [2.175, 1.795, 12.308], [5.213, 5.782, 10.268], [3.11, 5.261, 14.831], [4.506, 4.257, 7.762], [0.11, 7.644, 7.747], [5.345, 5.358, 8.676], [5.066, 6.268, 13.585], [3.329, 9.028, 8.074], [9.567, 7.525, 5.367], [6.842, 2.643, 7.144], [7.807, 3.325, 11.048], [9.726, 0.244, 13.899], [4.732, 9.771, 11.862], [10.221, 10.372, 12.377], [4.333, 4.59, 10.942], [2.314, 7.534, 15.578], [6.735, 5.941, 10.842], [0.97, 4.516, 11.968], [3.267, 8.423, 13.432], [2.988, 0.747, 13.228], [10.526, 3.789, 24.529], [1.195, 1.805, 16.707], [1.841, 10.4, 18.875], [10.524, 10.48, 23.003], [5.275, 9.361, 22.716], [6.921, 5.565, 20.704], [5.357, 6.982, 20.382], [5.274, 6.639, 22.517], [5.275, 4.11, 22.707], [7.023, 3.79, 24.526], [6.142, 5.55, 17.866], [8.774, 9.365, 22.71], [5.278, 1.74, 20.462], [7.024, 5.228, 22.997], [10.527, 6.596, 24.468], [10.522, 1.346, 24.48], [7.63, 7.962, 17.219], [1.774, 9.36, 22.712], [0.253, 7.976, 20.741], [2.2, 7.803, 18.581], [1.774, 7.887, 24.1], [3.62, 5.513, 20.534], [3.318, 3.971, 19.121], [8.775, 4.114, 22.714], [7.831, 0.954, 18.555], [10.194, 5.439, 20.912], [7.21, 2.775, 20.58], [6.836, 9.663, 18.737], [5.282, 1.388, 22.519], [8.774, 6.642, 22.514], [3.522, 9.036, 24.531], [6.994, 8.173, 20.455], [3.612, 8.044, 20.703], [2.151, 2.451, 18.521], [7.122, 4.221, 19.178], [1.774, 2.64, 24.105], [8.919, 7.398, 20.592], [5.274, 7.889, 24.103], [5.287, 7.99, 18.566], [1.182, 10.527, 16.046], [10.527, 5.226, 22.997], [3.525, 6.593, 24.472], [1.779, 6.637, 22.514], [10.523, 9.037, 24.527], [3.524, 10.474, 23.002], [1.629, 8.74, 16.772], [7.024, 6.596, 24.471], [7.025, 9.038, 24.529], [8.776, 1.394, 22.519], [1.776, 1.319, 20.284], [1.776, 4.107, 22.71], [10.146, 8.017, 16.879], [3.526, 3.787, 24.528], [3.526, 5.226, 22.998], [8.774, 7.892, 24.099], [5.276, 2.642, 24.101], [3.527, 1.345, 24.472], [8.759, 1.385, 20.374], [1.771, 1.387, 22.522], [8.958, 8.991, 18.938], [5.172, 0.246, 19.149], [7.025, 10.48, 23.004], [1.892, 6.944, 20.312], [10.454, 0.41, 20.874], [6.84, 5.947, 15.49], [8.775, 2.642, 24.106], [3.449, 0.189, 20.895], [7.167, 0.222, 20.866], [7.029, 1.347, 24.48], [0.245, 2.964, 20.57], [3.415, 4.779, 17.282], [3.542, 9.446, 19.145], [4.983, 3.768, 15.673], [1.264, 4.929, 19.252], [9.086, 7.207, 11.098], [3.656, 7.024, 14.471], [5.268, 3.308, 19.074], [6.085, 7.094, 16.958], [3.494, 4.21, 15.827], [9.267, 1.583, 14.517], [3.589, 9.658, 17.028], [6.179, 9.978, 16.866], [0.837, 0.942, 11.908], [10.06, 1.943, 17.801], [7.416, 7.256, 13.054], [9.074, 6.588, 18.704], [10.427, 2.377, 15.084], [2.613, 2.968, 15.764], [9.21, 4.097, 19.092], [9.028, 7.873, 17.846], [8.26, 1.236, 15.604], [8.434, 1.905, 17.207], [7.493, 3.409, 17.206], [3.444, 2.669, 20.704], [6.394, 4.469, 16.369], [10.485, 4.306, 19.88]]}, "run_times": ["melt and quench of 2 cells with the learned potential PET-MAD, 64 runs (168 atoms): 2,604 to 7,128 s each on 4 vCPUs (AMD EPYC, Intel Xeon).", "r²SCAN relaxation, 127 runs (168 atoms): 114 to 1,436 s each on 16 vCPUs (AMD EPYC, Intel Xeon).", "HSE06 single point, 4 runs (168 atoms): 409 to 771 s each on 16 vCPUs (AMD EPYC, Intel Xeon)."]}